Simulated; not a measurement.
{"formula": "Ca6IrZn2", "space_group": "P2_1/c", "property": "orbital make-up of the electronic states", "method": {"name": "r²SCAN, with Löwdin's projections of the states", "program": "our DFT code", "known_error": "In our tests on 61 crystals, our DFT code and VASP agreed within 0.05 eV on a centre and 1 point on a share nine times in ten, but another choice of orbitals often changes a share by 10 to 60% of itself, and typically moves a centre by 0.1 eV, or by 0.3 for an early metal's d and 0.7 for a metal's p."}, "notes": ["Our DFT code projects the states on free atoms' orbitals, made orthogonal by Löwdin's method, and our own script averages over energy, so counts and shares are approximate.", "A shell's centre is the mean energy of the middle 80% of its filled states, over all its element's atoms, and its marks are the means around their 10% and 90% points. Its count includes its share of the bonds, so a formally empty shell has one too.", "In our tests against measurement (in arXiv:1505.05245 and arXiv:2007.11150), r²SCAN put the d states of Zn and Cd 1.6 to 3.2 eV too high.", "Energies are from the Fermi level, and states are counted down to −12 eV, or −17 for Zn 3d. A shell may have gaps between its marks, so its centre is a mean and needn't be a level. Weight in a distant band can pull a mark far out, and the centre too.", "Densities of states are of both spins, and are converged to about 5%, except beside narrow peaks and in dips. Those at the Fermi level are averaged over about 0.1 eV, so beside a steep edge they take in its tail.", "The empty d shell of Ca is projected on for the shares, and not for the counts.", "The d shell of Ca is wide enough to take in part of the neighbours' states, so its weight at the Fermi level can be too high.", "These states are calculated without spin–orbit coupling, which would split Ir 5d."], "caution": "Some of these results are doubtful; see the notes after them.", "values": {"filled_shells": {"Ir 5d": {"electrons_per_atom": 8.9, "centre_eV": -2.11, "lower_mark_eV": -2.4, "upper_mark_eV": -1.7}, "Zn 3d": {"electrons_per_atom": 10.0, "centre_eV": -7.34, "lower_mark_eV": -7.4, "upper_mark_eV": -7.3}}, "states_at_the_fermi_level_per_eV_per_atom": 0.64, "mean_states_per_eV_per_atom_in_ranges_from_the_fermi_level": {"−1.5 to 0 eV": 0.52, "−0.3 to 0 eV": 0.51, "0 to 0.3 eV": 0.79, "0 to 1.5 eV": 0.85}, "shares_at_the_fermi_level_percent": {"Ca 3d": 48, "Ir 5d": 3, "the rest": 48}, "states_at_the_fermi_level_per_eV_per_atom_of_its_element": {"Ca 3d": 0.46, "Ir 5d": 0.19, "Zn 3d": 0.003}}, "structure": {"cell": {"a": 6.732, "b": 8.096, "c": 12.466, "beta": 123.73}, "sites": [["Ca", "4e", 0.1222, 0.0316, 0.2484], ["Ca", "4e", 0.2066, 0.6896, 0.0588], ["Ca", "4e", 0.4028, 0.167, 0.0601], ["Ir", "2a", 0, 0, 0], ["Zn", "4e", 0.3075, 0.116, 0.7416]], "relaxed_in": "r²SCAN", "starting_structure": "a guess, made by putting other elements into a known structure and scaling its cell"}, "ground_state": {"method": "r²SCAN", "program": "our DFT code", "energy_above_hull_meV_per_atom": 71, "magnetic_order": "none"}, "notes_on_the_results": {"notes": ["Within 1.5 eV of the Fermi level the density of states, per eV and atom and averaged over about 0.1 eV, is highest (1.12) at the upper end of that range. Within 1.5 eV of the Fermi level it is lowest (0.45) at −1.40 eV.", "The rest of the states lies in shells that aren't named, such as most elements' outer s, or in no orbital, as between the atoms. At the Fermi level it is so large that the named shells are a poor description. Most metals' empty p shells aren't projected on, so their neighbours' counts and shares take in part of that weight."]}, "run_times": {"this_property": ["Our DFT code, r²SCAN single point with density of states, 2 runs (18 atoms, 120 k-points, 560-point k-mesh for the density of states): 2.8 to 3.2 min each on 16 vCPUs (Intel Xeon).", "Of these, the runs added for the analysis of the shells (methods run: r²SCAN) used 51 vCPU-minutes.", "Of these, the runs added for the analysis of the Fermi level (methods run: r²SCAN) used 45 vCPU-minutes.", "A calculation may also rest on runs that weren't added for it."]}}